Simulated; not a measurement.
{"formula": "LiCo5S8", "space_group": "F-43m", "property": "phonon spectrum", "method": {"name": "harmonic phonons by finite displacements in r²SCAN", "program": "The DFT code for the forces and phonopy 4.13 for the interpolation, with our own scripts for the force constants and sums", "known_error": "In our tests on crystals that r²SCAN makes magnetic metals, the highest optical frequency at Γ, without any longitudinal shift, was typically 4% from the measured one and at worst 19% (12 crystals), but it gave a stable ferromagnet (hcp Co) a large imaginary mode in two programs."}, "notes": ["The force constants are from frozen waves at 3 distinct wavevectors, on a superlattice that is at least 13 Å across.", "The electrons are smeared by 0.15 eV, which weakens any anomaly that comes from the Fermi surface.", "The sums over the modes are given whether or not the crystal survives to each temperature, and leave out anharmonicity, thermal expansion, the electrons' part and the spins' part.", "The k-points can move a metal's low modes far: in our tests a denser mesh raised one by half in one metal, and made a large imaginary one real in another.", "An instability that the Fermi surface causes between the calculated wavevectors could be missed, as could a weak one to a uniform strain.", "The Debye temperature is that of a Debye spectrum with the same mean frequency, and can lie far from the usual one, which rests on the sound waves.", "The dispersion's lines are in the reciprocal axes of the conventional cell, and run from Γ up to the wave that doubles the primitive cell. A point with * is interpolated, which is least sure for the lowest branches, and can make a real mode imaginary.", "The remaining notes are on the crystal's structure and ground state.", "Without a U, r²SCAN can turn an insulating sulfide or selenide with moments into a metal, as r²SCAN did GaV₄S₈ in our tests, though most such metals had no gap in HSE06 either.", "r²SCAN can give a metal moments that are too large, or that the real one lacks, and can choose the wrong order."], "caution": "The crystal's structure or ground state is in some doubt; see the notes after the results.", "values": {"has_imaginary_modes": false, "highest_frequency_cm-1": 466, "optical_frequencies_at_gamma_cm-1": [154, 154, 154, 157, 157, 157, 198, 198, 198, 234, 234, 251, 251, 251, 261, 261, 306, 308, 308, 308, 315, 315, 315, 330, 330, 330, 333, 333, 346, 346, 346, 348, 360, 360, 360, 389, 460, 460, 460], "frequencies_at_zone_boundary_cm-1": {"L": [76, 76, 117, 117, 133, 144, 170, 170, 172, 187, 187, 191, 229, 229, 254, 254, 260, 263, 265, 265, 298, 301, 301, 309, 309, 311, 317, 317, 318, 328, 331, 331, 348, 348, 353, 354, 354, 365, 375, 460, 460, 466], "X": [89, 89, 112, 112, 149, 169, 170, 170, 179, 179, 179, 183, 203, 238, 243, 256, 266, 266, 267, 268, 289, 289, 298, 311, 311, 315, 317, 317, 325, 326, 330, 333, 348, 348, 349, 352, 352, 352, 379, 460, 460, 465]}, "dispersion_cm-1": {"(ζ, 0, 0)": {"ζ = 0": [0, 0, 0, 154, 154, 154, 157, 157, 157, 198, 198, 198, 234, 234, 251, 251, 251, 261, 261, 306, 308, 308, 308, 315, 315, 315, 330, 330, 330, 333, 333, 346, 346, 346, 348, 360, 360, 360, 389, 460, 460, 460], "ζ = 1/2*": [49, 49, 96, 138, 138, 157, 162, 162, 163, 192, 192, 200, 222, 230, 252, 257, 257, 265, 265, 279, 297, 297, 305, 314, 314, 317, 324, 324, 324, 327, 331, 334, 346, 346, 352, 357, 357, 360, 383, 460, 460, 463], "ζ = 1": [89, 89, 112, 112, 149, 169, 170, 170, 179, 179, 179, 183, 203, 238, 243, 256, 266, 266, 267, 268, 289, 289, 298, 311, 311, 315, 317, 317, 325, 326, 330, 333, 348, 348, 349, 352, 352, 352, 379, 460, 460, 465]}, "(ζ, ζ, 0)": {"ζ = 0": [0, 0, 0, 154, 154, 154, 157, 157, 157, 198, 198, 198, 234, 234, 251, 251, 251, 261, 261, 306, 308, 308, 308, 315, 315, 315, 330, 330, 330, 333, 333, 346, 346, 346, 348, 360, 360, 360, 389, 460, 460, 460], "ζ = 1/2*": [75, 75, 115, 120, 145, 149, 151, 162, 176, 184, 187, 208, 221, 230, 255, 257, 259, 262, 266, 266, 290, 301, 303, 309, 310, 317, 318, 321, 324, 327, 330, 330, 344, 348, 352, 354, 355, 362, 378, 460, 460, 465], "ζ = 1": [89, 89, 112, 112, 149, 169, 170, 170, 179, 179, 179, 183, 203, 238, 243, 256, 266, 266, 267, 268, 289, 289, 298, 311, 311, 315, 317, 317, 325, 326, 330, 333, 348, 348, 349, 352, 352, 352, 379, 460, 460, 465]}, "(ζ, ζ, ζ)": {"ζ = 0": [0, 0, 0, 154, 154, 154, 157, 157, 157, 198, 198, 198, 234, 234, 251, 251, 251, 261, 261, 306, 308, 308, 308, 315, 315, 315, 330, 330, 330, 333, 333, 346, 346, 346, 348, 360, 360, 360, 389, 460, 460, 460], "ζ = 1/4*": [44, 44, 83, 141, 141, 149, 164, 164, 165, 192, 192, 199, 232, 232, 253, 253, 257, 264, 264, 280, 303, 303, 303, 312, 312, 317, 324, 325, 325, 332, 332, 333, 347, 347, 352, 357, 357, 361, 384, 460, 460, 463], "ζ = 1/2": [76, 76, 117, 117, 133, 144, 170, 170, 172, 187, 187, 191, 229, 229, 254, 254, 260, 263, 265, 265, 298, 301, 301, 309, 309, 311, 317, 317, 318, 328, 331, 331, 348, 348, 353, 354, 354, 365, 375, 460, 460, 466]}}, "density_of_states": {"bin_width_cm-1": 25, "percent_of_modes": [0, 1, 2, 3, 4, 4, 8, 6, 4, 3, 13, 5, 17, 13, 10, 2, 0, 0, 7]}, "mean_frequency_cm-1": 272, "mean_frequency_by_element_cm-1": {"Li": 407, "Co": 225, "S": 284}, "debye_temperature_of_the_mean_frequency_K": 522, "widest_gap_cm-1": 71, "branch_groups": [{"branches": 38, "range_cm-1": [0, 365], "kinetic_energy_percent": {"S": 59, "Co": 39}}, {"branches": 1, "range_cm-1": [375, 389], "kinetic_energy_percent": {"S": 87, "Co": 12}}, {"branches": 3, "range_cm-1": [460, 466], "kinetic_energy_percent": {"Li": 72, "S": 28}}], "zero_point_energy_meV_per_atom": 50.6, "vibrational_free_energy_meV_per_atom": {"50 K": 50, "100 K": 49, "200 K": 39, "298 K": 20, "600 K": -77, "1000 K": -263}, "vibrational_entropy_J_per_K_mol_atoms": {"50 K": 1.0, "100 K": 4.7, "200 K": 14.3, "298 K": 22.2, "600 K": 38.2, "1000 K": 50.7}, "isochoric_heat_capacity_J_per_K_mol_atoms": {"50 K": 2.5, "100 K": 9.1, "200 K": 18.1, "298 K": 21.4, "600 K": 24.0, "1000 K": 24.6}, "isochoric_specific_heat_at_298_K_J_per_g_K": 0.537, "mean_on_site_force_constant_N_per_m": {"Li": 71, "Co": 203, "S": 166}, "rms_displacement_along_one_axis_at_298_K_Å": {"Li": 0.112, "Co": 0.076, "S": 0.08}, "rms_displacement_along_one_axis_at_0_K_Å": {"Li": 0.082, "Co": 0.04, "S": 0.047}}, "structure": {"cell": {"a": 9.505}, "sites": [["Li", "4a", 0, 0, 0], ["Co", "4c", 0.25, 0.25, 0.25], ["Co", "16e", 0.627, 0.627, 0.627], ["S", "16e", 0.3861, 0.3861, 0.3861], ["S", "16e", 0.8597, 0.8597, 0.8597]], "relaxed_in": "r²SCAN", "starting_structure": "a calculated one from the Alexandria database"}, "ground_state": {"method": "r²SCAN", "program": "dft", "energy_above_hull_meV_per_atom": 25, "magnetic_order": "ferromagnetic"}, "notes_on_the_results": {"notes": ["The zone's boundary is listed only where a wave doubles the cell. The softest mode there has 51% of its kinetic energy on Co and 48% on S, and moves the atoms mostly across the wavevector. S moves furthest.", "The forces are those of its calculated ferromagnetic order at 0 K.", "The remaining notes are on the crystal's structure and ground state.", "The Co ions lie on a symmetry axis and, by a rough count from the net moment, may have their d level partly filled. Uniform strains that split it led to no clearly lower state, but no run started from a Jahn–Teller distortion that alternates from ion to ion. So r²SCAN could have missed a gap that needs such a distortion, or an order of the orbitals or charges.", "The ground state's Fermi level lies about 0.3 eV below a gap of about 0.4 eV, with 1 hole between them for every 14 atoms."]}, "run_times": {"this_property": ["r²SCAN single point (14 atoms, 6×6×6 k-mesh, spin-polarised): 47 s on 4 vCPUs (Intel Xeon).", "r²SCAN single point, 24 runs (spin-polarised): from 27 s (14 atoms, 6×6×6 k-mesh) to 4.3 min (28 atoms, 108 k-points) on 16 vCPUs, summing to 31 min.", "phonopy, phonon spectrum and thermal properties from given force constants (14 atoms): 2 s on 4 vCPUs (Intel Xeon).", "phonopy, phonon density of states from given force constants (14 atoms): 2 s on 4 vCPUs (Intel Xeon).", "phonopy, phonon dispersion from given force constants (14 atoms): 1 s on 4 vCPUs (Intel Xeon).", "Together these used 8.5 vCPU-hours."]}}